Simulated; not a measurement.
{"formula": "Cs2AgBiCl6", "space_group": "Fm-3m", "property": "the elastic constants, and the bulk, shear and Young's moduli, in HSE06+D3", "method": {"name": "small strains in HSE06, starting from the crystal as relaxed in HSE06+D3", "program": "dft", "run_in": "HSE06+D3", "as_run": ["The DFT code strained the relaxed crystal in HSE06+D3. Its stresses are corrected for a coarse k-mesh by runs of r²SCAN+rVV10."], "in_general": "The crystal is relaxed in HSE06, with D3 dispersion if its ground state is in HSE06+D3 or has layers, chains or molecules, and strained slightly along each independent direction, in its magnetic order. Each cell's atoms are relaxed on a coarse k-mesh, and r²SCAN's change of stress on a fine one corrects for that, except in magnetic, correlated or nearly gapless insulators. The moduli are Hill's means at 0 K. The DFT code relaxes the crystal and each strained cell's atoms, and gives the stresses. Our own scripts combine them and fit the constants."}, "notes": ["The DFT code strained the relaxed crystal in HSE06+D3. Its stresses are corrected for a coarse k-mesh by runs of r²SCAN+rVV10."], "structure": {"cell": {"a": 10.71}, "sites": [["Cs", "8c", 0.25, 0.25, 0.25], ["Ag", "4a", 0, 0, 0], ["Bi", "4b", 0.5, 0.5, 0.5], ["Cl", "24e", 0.2499, 0, 0]], "relaxed_in": "HSE06+D3", "starting_structure": "a measured one from the Crystallography Open Database"}, "values": {"bulk_modulus_in_HSE06+D3_in_GPa": 29, "shear_modulus_in_HSE06+D3_in_GPa": 11, "Young's_modulus_in_HSE06+D3_in_GPa": 29}, "notes_on_the_results": {"notes": ["Elastic constants in GPa (atoms relaxed under strains of about 1%): C₁₁ = 49.3, C₁₂ = 19.0, C₄₄ = 8.5.", "A polycrystal, by Hill's mean: bulk modulus 29.1 GPa, shear modulus 10.7 GPa, Young's modulus 28.7 GPa, Poisson's ratio 0.34.", "Held at the hybrid's lattice and not its own, and with its atoms relaxed, r²SCAN+rVV10 gives a bulk modulus of 32.0 GPa and a shear modulus of 11.9 GPa."]}, "run_times": {"this_calculation": ["r²SCAN+rVV10 relaxation in a fixed cell for the elastic constants (10 atoms, 4×4×4 k-mesh, 3 steps): 34 s on 4 vCPUs (Intel Xeon).", "r²SCAN+rVV10 relaxation in a fixed cell for the elastic constants, 2 runs (10 atoms, 4×4×4 k-mesh, 5 steps): 37 to 45 s each on 16 vCPUs.", "HSE06+D3 relaxation in a fixed cell for the elastic constants, 2 runs (10 atoms, 16 k-points): 30 s (2 steps) and 39 s (4 steps) on 16 vCPUs (AMD EPYC).", "r²SCAN+rVV10 single point for the elastic constants, 4 runs (10 atoms): from 10 s to 15 s (both of those: 4×4×4 k-mesh) on 4 vCPUs, summing to 48 s.", "Together these used 46 vCPU-minutes."]}}